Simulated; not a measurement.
{"formula": "WRh2Pt4", "space_group": "C2/m", "property": "plasma frequency and Fermi velocity", "method": {"name": "r²SCAN", "program": "The DFT code and BoltzTraP2 26.3.1", "known_error": "In our tests on 28 metals, its plasma frequencies missed the measured ones by 13% in the median and were mostly too high, most of all in the magnets Fe and FeSn, at 1.7 and 2.6 times the measured."}, "notes": ["BoltzTraP2 interpolated the bands from 4095 irreducible k-points. The sums over the Fermi surface are at 300 K, without spin–orbit coupling. The plasma frequency is Drude's, unscreened. All electrons are taken to have one mean free path λ, which isn't calculated. Correlations that make electrons heavier are left out."], "values": {"plasma_frequency_eV": 4.14, "rms_fermi_velocity_1e5_m_per_s": 3.56, "resistivity_times_mean_free_path_1e-16_ohm_m2": 11.4, "lowest_plasma_frequency_eV": 3.8, "highest_plasma_frequency_eV": 4.45, "resistivity_times_mean_free_path_along_best_axis_1e-16_ohm_m2": 10.1, "resistivity_times_mean_free_path_along_worst_axis_1e-16_ohm_m2": 14.1}, "structure": {"cell": {"a": 8.72, "b": 3.875, "c": 6.212, "beta": 98.67}, "sites": [["W", "2a", 0, 0, 0], ["Rh", "4i", 0.2883, 0, 0.8711], ["Pt", "4i", 0.1479, 0, 0.4186], ["Pt", "4i", 0.434, 0, 0.281]], "relaxed_in": "r²SCAN", "starting_structure": "a calculated one from the Alexandria database"}, "ground_state": {"method": "r²SCAN", "program": "dft", "energy_above_hull_meV_per_atom": 25, "magnetic_order": "none"}, "notes_on_the_results": {"notes": ["The plasma frequency is 4.45 eV at 11° from a, 4.16 along b and 3.80 at 11° from the normal to the ab plane, with a root mean square of 4.14. On their own k-mesh, these sums have 0.77 states per eV and atom at the Fermi level.", "The resistivity times λ is 10.1 × 10⁻¹⁶ Ω m² at 8° from a, 10.7 along b and 14.1 at 8° from the normal to the ab plane, with a harmonic mean of 11.4."]}, "run_times": {"this_property": ["r²SCAN single point with band energies, 10 runs (7 atoms, 480 k-points): from 9 s (bands at 573 k-points) to 21 s (bands at 1,365 k-points) on 16 vCPUs, summing to 1.9 min.", "BoltzTraP2, band interpolation and Boltzmann transport, 3 runs (7 atoms, 6 bands): from 3 s (216 irreducible k-points) to 10 s (1,513 irreducible k-points) on 4 vCPUs (Intel Xeon), summing to 18 s.", "BoltzTraP2, band interpolation and Boltzmann transport (7 atoms, 6 bands, 4,095 irreducible k-points): 55 s on 32 vCPUs (AMD EPYC).", "Together these used 62 vCPU-minutes."]}}